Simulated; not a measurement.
{"formula": "Ba3Fe2GaO9", "space_group": "P-3m1", "property": "electric field gradients and quadrupole couplings", "method": {"name": "r²SCAN+U (U = 2.5 eV on Fe)", "program": "dft", "known_error": "In our tests on 74 crystals, none a known magnet or with a U, 83 quadrupole couplings lay typically 10% from the measured ones, but small ones can be far off, and in four salts with nearly degenerate d orbitals Fe's Mössbauer splittings were mostly 1.6 to 3 times too large."}, "notes": ["The gradients are for atoms at rest. Vzz is the tensor's principal value of largest size. A coupling is the size of eQVzz/h, for the isotope's tabulated quadrupole moment Q (Stone, IAEA, INDC(NDS)-0833, 2021). A site's number counts its element's sites in the structure's order.", "The gradients are those of the magnetic state, whose order, uneven filling of the orbitals or slight distortion can give a site a gradient or an asymmetry that the structure's symmetry forbids. Where it makes a site's atoms differ, the largest is given. An NQR line leaves out the hyperfine field of that order, which would split it.", "The remaining notes are on the crystal's structure and ground state.", "r²SCAN+U can choose the wrong magnetic order, or give one to a crystal that really has none."], "caution": "Some of these results are doubtful; see the notes after them.", "values": {"sites": {"Ba1": {"Vzz_1e21_V_per_m2": -0.21, "asymmetry": 0.0, "isotope": "137Ba", "quadrupole_coupling_size_MHz": 1.21, "highest_NQR_line_MHz": 0.604}, "Ba2": {"Vzz_1e21_V_per_m2": 0.06, "asymmetry": 0.0, "isotope": "137Ba", "quadrupole_coupling_size_MHz": 0.337, "highest_NQR_line_MHz": 0.169}, "Fe": {"Vzz_1e21_V_per_m2": 0.3, "asymmetry": 0.0}, "Ga": {"Vzz_1e21_V_per_m2": -0.26, "asymmetry": 0.0, "Vzz_axis": "along c", "isotope": "69Ga", "quadrupole_coupling_size_MHz": 1.06, "highest_NQR_line_MHz": 0.531}, "O1": {"Vzz_1e21_V_per_m2": 15.4, "asymmetry": 0.01, "isotope": "17O", "quadrupole_coupling_size_MHz": 9.53, "highest_NQR_line_MHz": 2.86}, "O2": {"Vzz_1e21_V_per_m2": 13.0, "asymmetry": 0.01, "isotope": "17O", "quadrupole_coupling_size_MHz": 8.08, "highest_NQR_line_MHz": 2.42}}}, "structure": {"cell": {"a": 5.601, "c": 6.865}, "sites": [["Ba", "1a", 0, 0, 0], ["Ba", "2d", "1/3", "2/3", 0.3324], ["Fe", "2d", "1/3", "2/3", 0.83], ["Ga", "1b", 0, 0, 0.5], ["O", "3e", 0.5, 0, 0], ["O", "6i", 0.1691, 0.8309, 0.6706]], "relaxed_in": "r²SCAN+U (U = 2.5 eV on Fe)", "starting_structure": "a calculated one from the Alexandria database"}, "ground_state": {"method": "r²SCAN+U", "program": "dft", "energy_above_hull_meV_per_atom": 94, "magnetic_order": "ferromagnetic"}, "notes_on_the_results": {"notes": ["By Löwdin's projections, Ga's p orbital along the axis of Vzz holds 0.45 electrons, and the two across it 0.45 each on average. These counts move charge from anions to cations, so they compare only between sites with like neighbours, and to about 0.03 electron. In our tests an imbalance of under 0.2 electron followed the gradient poorly.", "At Ba1, Ba2, Fe, O1 and O2, a coarser mesh of k-points may change the gradient by up to a quarter, or by 0.04 × 10²¹ V/m² where it is small.", "The remaining notes are on the crystal's structure and ground state.", "The electrons with a U may settle in several states, and this is the lowest that a search found in this cell.", "The crystal comes out as a metal with its U, which suits insulators: a U favours moments, and an order of charges or orbitals that would open a gap can be missed."]}, "run_times": {"this_property": ["r²SCAN+U single point with electric field gradients, 2 runs (15 atoms, spin-polarised): 23 s (525 k-points) and 44 s (1,152 k-points) on 16 vCPUs (AMD EPYC).", "r²SCAN+U single point (15 atoms, 486 k-points, spin-polarised): 30 s on 16 vCPUs (AMD EPYC).", "Together these used 26 vCPU-minutes."]}}